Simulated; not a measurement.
{"formula": "ZrPTe", "space_group": "Immm", "property": "electric field gradients and quadrupole couplings", "method": {"name": "r²SCAN", "program": "dft", "known_error": "In our tests on 74 crystals, 83 quadrupole couplings of various elements lay typically 10% from the measured ones, and within 25% four times in five, though small ones can be far off."}, "notes": ["The gradients are for atoms at rest. Vzz is the tensor's principal value of largest size. A coupling is the size of eQVzz/h, for the isotope's tabulated quadrupole moment Q (Stone, IAEA, INDC(NDS)-0833, 2021).", "Spin–orbit coupling is left out, which can move the gradients at and beside Te. In our tests it moved some heavy elements' by next to nothing, and Bi's in Bi₂Se₃ by over half."], "caution": "Some of these results are doubtful; see the notes after them.", "values": {"sites": {"Zr": {"Vzz_1e21_V_per_m2": 5.0, "asymmetry": 0.84, "Vzz_axis": "along b", "isotope": "91Zr", "quadrupole_coupling_size_MHz": 21.3, "highest_NQR_line_MHz": 5.78}, "P": {"Vzz_1e21_V_per_m2": 7.02, "asymmetry": 0.18}, "Te": {"Vzz_1e21_V_per_m2": 14.1, "asymmetry": 0.05}}}, "structure": {"cell": {"a": 3.687, "b": 5.722, "c": 13.287}, "sites": [["Zr", "4i", 0, 0, 0.3772], ["P", "4g", 0, 0.3063, 0], ["Te", "4j", 0.5, 0, 0.2013]], "relaxed_in": "r²SCAN", "starting_structure": "a calculated one from the Alexandria database"}, "ground_state": {"method": "r²SCAN", "program": "dft", "energy_above_hull_meV_per_atom": 19, "magnetic_order": "none"}, "notes_on_the_results": {"notes": ["At P and Te, a coarser mesh of k-points may change the gradient by up to a quarter, or by 0.04 × 10²¹ V/m² where it is small.", "Where the asymmetry is near 1, Vzz's sign and axis say little.", "The remaining notes are on the crystal's structure and ground state.", "The ground state's bands, in r²SCAN, touch or overlap only slightly, and that functional can close a real gap."]}, "run_times": {"this_property": ["r²SCAN single point with electric field gradients (6 atoms, 3,072 k-points): 15 s on 16 vCPUs (AMD EPYC).", "r²SCAN single point with electric field gradients (6 atoms, 1,296 k-points): 21 s on 4 vCPUs (AMD EPYC).", "Together these used 5.4 vCPU-minutes."]}}